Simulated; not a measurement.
{"stack_from_the_bottom_up": "Si-terminated CoSi2(111) | about 3 F atoms per nm² | Si-terminated CoSi2(111)", "subject": "The electrical resistance and the adhesion of a join that holds foreign atoms, such as an etch, a precursor or the air leaves, as at the floor of a via in a chip's wiring.", "series": ["Conductors on both sides of about 3 F atoms per nm² (what changes is the conductor)", "F between two crystals of Si-terminated CoSi2(111) (what changes is its amount)", "About 3 foreign atoms per nm² between two crystals of Si-terminated CoSi2(111) (what changes is their element)"], "method": {"structure": "Plane-wave PAW r²SCAN in our DFT code, at 0 K, with a smooth cutoff centred on 570 eV and no spin–orbit coupling. The slab has 122 atoms and 61 Å², with vacuum beyond it and a dipole correction. Its crystals share one plane lattice, at which each bulk was relaxed along the normal. Each lead's outer planes keep that bulk's spacing, and the upper ones move as one block. The rest was relaxed with 14 k-points in the plane and 0.2 eV of Gaussian smearing, without spin.", "search": "The learned potentials PET-MAD-XS and PET-MAD proposed forms, in 855 relaxations and short anneals. Those varied each crystal's translation and twin, the foreign atoms' places, those of a compound's unlike atoms, and the number of each lead's atoms at its face (by whole formula units), which come from or go to its bulk. 4 of 4 independent searches ended within 0.01 J/m² of PET-MAD's lowest. r²SCAN relaxed 12 forms, and the lowest that kept both leads' crystals whole is given. The faces, their orientation and the repeat were chosen, and the foreign atoms were kept at the join and from forming a gas's molecules, so their loss wasn't tried.", "resistance": "Landauer transmission at zero bias between two semi-infinite perfect crystals, from plane-wave PAW DFT in our DFT code, in r²SCAN, PBEsol and LAK (the meta-GGA of Lebeda, Aschebrock and Kümmel), all on one structure. The junction's potential comes from a slab of 212 atoms, with about 15 Å or more of each crystal, k-points that span 38 Å or more, a Gaussian smearing of 0.1 eV and no search for lower electronic states. Each crystal's potential comes from a bulk run of its own. The plane waves fade out smoothly around 570 eV in r²SCAN, 510 eV in PBEsol and 570 eV in LAK. The conductance per area, G, is averaged over the electrons' energies at 300 K, with the atoms at rest, and is summed over 82 inequivalent k-points in r²SCAN, on a fixed mesh of 16×10. With G₁ and G₂ the perfect crystals' ballistic conductances, the specific resistance is 1/G − (1/G₁ + 1/G₂)/2, a formula that takes the arriving electrons' directions to be randomised. 1 fΩ m² is 10⁻¹⁵ Ω m².", "adhesion": "The work of separation is the least that was found for a cut at the join, with the foreign atoms free to take any place on either face, so a fast crack may need more. The leads' atoms only relax after each such move, though that can rebuild a face. None comes from or goes to the bulk on parting, so the faces keep any vacancies of the join. The potentials relaxed 692 partings, and r²SCAN their best 6. Those came from two independent searches, whose works agreed within 0.01 J/m². They tried other places for the foreign atoms only in cuts that ran among them or within about a plane of the nearest, though then from any depth, and only relaxed the other cuts. Each half keeps the stack's plane lattice, and was shaken and relaxed by r²SCAN, with no other search for reconstructions. The energies are single points with 28 k-points and 0.15 eV of smearing, extrapolated to none, each with a search for lower electronic states, which tries other magnetic orders in r²SCAN only. PBEsol and RPBE use r²SCAN's structures, scaled evenly to their own mean volume of the two leads."}, "checks_and_errors": {"resistance": "This method missed its lab check. On sharp joins of 27 pairs of elemental metals, the main method differed from the resistances measured in cold, mostly sputtered multilayers by a factor of 1.8 on average, with 16 too high, and several off by over threefold. A magnet counted by a quarter of the sum of its two spins' resistances. Without the 4 pairs that mix most in those samples the mean factor was 1.6. Where two pairs' measurements differ by over 75%, it ordered them rightly 83% of the time. Through a layer of h-BN it was many orders of magnitude under the one measurement, whose transferred sheet may not have been in clean contact. We found no usable measurement for a conducting liner, a residue or a compound's join. As a second code, SIESTA with TBtrans repeated 88 of our smaller junctions in PBEsol, on the same structures and by the same formula. Of those, 53 had a liner or residue, and 81 were drawn at random. It gave no result on 2 more. It hadn't finished 2 more. Our DFT code's whole resistance differed from SIESTA's by a median 1.9%, and by at most 17%.", "adhesion": "Works of adhesion missed our lab check, on 12 similar pairs, nearly all with Cu. Clean cells at 0 K differed from the measurements, most of which were made hot, by 99% of their size on average (10 too high).", "our_tests_of_these_stacks": "In 12 stacks, longer leads with refined k-points moved the resistance by under 4%, but by 9% through graphene. In eight, denser k-points moved the work by under 1%. The structure is far less sure. Nearly tied forms have differed twofold in resistance. In ten such joins a repeat of 1.6 to 2 times the area, with nearly the same amount, changed the resistance by a median 11% and by up to 33%. It changed the work by a median 11% and by up to 43%, except that the weakest join's doubled. Those changes include any misses of the searches. In 12 drawn at random, a search of twice the effort from another seed ended over 0.01 J/m² lower twice and higher twice, by up to 0.09 J/m² (about 4% of a typical work). ", "limits": "A join with foreign atoms is in the lowest form that was found with the conductors' faces free to rearrange, and not as a process would leave it. Leads of one conductor are aligned or twinned, so their clean join has no ordinary grain boundary and little or no resistance, whereas two conductors' has its own. The repeat is too small for wide islands. Semilocal functionals can make an oxide or a halide conduct too well."}, "layers_in_r²SCAN": {"lower CoSi2": {"crystal": "fluorite", "surface_cells": 5, "principal_strains_in_the_plane_percent": [0.0, 0.0], "strain_along_the_normal_percent": 0.0}, "F": {"atoms": {"F": 2}, "atoms_per_nm2": 3.3, "range_of_their_heights_A": 0.04}, "upper CoSi2": {"crystal": "fluorite", "surface_cells": 5, "principal_strains_in_the_plane_percent": [0.0, 0.0], "strain_along_the_normal_percent": 0.0, "least_angle_between_its_closest_rows_and_those_of_the_crystal_below_deg": 0, "orientation": "the lower lead's"}, "the_conductor's_atoms_at_the_join_beyond_two_perfect_faces": 0}, "resistance": {"by_method": {"r²SCAN": {"specific_resistance_fOhm_m2": 1.26, "conductance_per_fOhm_m2": 0.4051, "perfect_crystal's_ballistic_conductance_per_fOhm_m2": 0.828, "percent_of_channels_reflected": 51.1, "change_in_the_resistance_on_every_other_k_point_percent": -1.5}, "PBEsol": {"specific_resistance_fOhm_m2": 1.23, "conductance_per_fOhm_m2": 0.4125, "perfect_crystal's_ballistic_conductance_per_fOhm_m2": 0.836, "percent_of_channels_reflected": 50.7, "change_in_the_resistance_on_every_other_k_point_percent": -0.9}, "LAK": {"specific_resistance_fOhm_m2": 1.3, "conductance_per_fOhm_m2": 0.3979, "perfect_crystal's_ballistic_conductance_per_fOhm_m2": 0.821, "percent_of_channels_reflected": 51.6, "change_in_the_resistance_on_every_other_k_point_percent": -1.9}}, "range_across_methods_as_percent_of_their_mean": 5.4, "what_it_adds_to_a_via_of_10_by_10_nm_in_r²SCAN_ohm": 12.6}, "adhesion": {"the weakest cut": {"work_of_separation_J_m2": {"r²SCAN": 2.19, "PBEsol": 2.28}, "F_atoms_on_each_half": {"lower": 2, "upper": 0}, "outer_layers_of_each_relaxed_half_ending_at_its_face": {"lower": "1 Co / 5 Si / 4 Co / 5 Si / 2 F", "upper": "5 Co / 5 Si / 5 Si / 5 Co / 5 Si"}, "work_functions_of_the_parted_faces_in_r²SCAN_eV": {"lower half": 5.49, "upper half": 5.16}}}, "other_low_forms": [{"r²SCAN_energy_over_the_given_form_J_m2": 0.009, "r²SCAN_specific_resistance_fOhm_m2": 1.46, "doubts": ["Some of these results are doubtful; see the notes after them."], "notes_on_the_results": {"doubts": ["In r²SCAN: a crystal's potential in the slab strays from its bulk's by over 0.15 eV somewhere, so the slab may be too short."]}}], "with_copper_for_comparison": {"Cu(111) | about 3 F atoms per nm² | Cu(111)": {"specific_resistance_fOhm_m2": {"r²SCAN": 0.25, "PBEsol": 0.247, "LAK": 0.255}, "work_of_separation_J_m2": {"r²SCAN": 2.35, "PBEsol": 2.46, "RPBE": 1.5}, "notes": ["On parting, 1 Cu of the leads moved by over 1 Å (up to 2.6), and the work includes whatever that rebuilding gains."]}}, "bonds_and_charges_in_r²SCAN": {"F": {"its_atoms": {"F": {"atoms": 2, "mean_bader_charge_e": -0.98}}, "their_neighbours": {"F-F": {"shortest_A": 2.24}, "F-Si": {"shortest_A": 1.76, "within_2.02_A": {"for_each_atom": 2.0, "mean_A": 1.81}}, "F-Co": {"shortest_A": 2.77}}, "the_leads'_atoms_that_it_touches_beyond_that_range": {"Si": {"atoms": 4, "mean_bader_charge_e": 0.93}}}, "the leads' deeper relaxed planes": {"lower CoSi2": {"Co": {"atoms": 6, "mean_bader_charge_e": -1.02}, "Si": {"atoms": 13, "mean_bader_charge_e": 0.59}}, "upper CoSi2": {"Si": {"atoms": 15, "mean_bader_charge_e": 0.57}, "Co": {"atoms": 5, "mean_bader_charge_e": -1.18}}}, "net_bader_charge_e_per_nm2": {"F": -3.2}}, "notes": ["From the bottom up, the repeat's layers of atoms around the F are 5 Si / 5 Co + 5 Si (over 0.8 Å) / 1 Co / 5 Si / 4 Co + 2 F / 5 Si / 5 Co + 5 Si (over 0.8 Å) / 5 Si, with 1.2, 1.2, 0.7, 0.9, 0.9, 1.9 and 1.2 Å between their mean heights. The plane there that the fewest bonds between the leads' atoms cross has 118% as many as in the lower crystal, counting a bond as fading from 2.37 to 2.65 Å.", "In r²SCAN, PBEsol and LAK: a crystal's potential in the slab strays from its bulk's by over 0.15 eV somewhere, so the slab may be too short."], "structure": {"about": "The relaxed slab. Its first 30 atoms and its next 30 are perfect crystal, which the lower and the upper lead continue.", "cell_A": [[6.5102, 0.0, 0.0], [-3.2551, 9.3966, 0.0], [0.0, 0.0, 37.0]], "atoms_A": [["Si", 2.17, 7.517, 11.103], ["Si", 5.425, 1.879, 11.103], ["Si", -1.085, 5.638, 11.103], ["Si", 2.17, 0.0, 11.103], ["Si", 2.17, 3.759, 11.103], ["Co", 1.085, 5.638, 10.336], ["Co", 4.34, 0.0, 10.336], ["Co", 4.34, 3.759, 10.336], ["Co", -2.17, 7.517, 10.336], ["Co", 1.085, 1.879, 10.336], ["Si", 3.255, 5.638, 9.569], ["Si", 0.0, 0.0, 9.569], ["Si", 0.0, 3.759, 9.569], ["Si", 0.0, 7.517, 9.569], ["Si", 3.255, 1.879, 9.569], ["Si", 4.34, 0.0, 8.034], ["Si", 4.34, 3.759, 8.034], ["Si", -2.17, 7.517, 8.034], ["Si", 1.085, 1.879, 8.034], ["Si", 1.085, 5.638, 8.034], ["Co", 0.0, 7.517, 7.267], ["Co", 3.255, 1.879, 7.267], ["Co", 3.255, 5.638, 7.267], ["Co", 0.0, 0.0, 7.267], ["Co", 0.0, 3.759, 7.267], ["Si", 2.17, 7.517, 6.5], ["Si", 5.425, 1.879, 6.5], ["Si", -1.085, 5.638, 6.5], ["Si", 2.17, 0.0, 6.5], ["Si", 2.17, 3.759, 6.5], ["Si", 5.378, 1.965, 25.066], ["Si", -1.132, 5.724, 25.066], ["Si", 2.123, 0.086, 25.066], ["Si", 2.123, 3.844, 25.066], ["Si", 2.123, 7.603, 25.066], ["Co", 3.208, 1.965, 25.834], ["Co", 3.208, 5.724, 25.834], ["Co", 6.463, 0.086, 25.834], ["Co", -0.047, 3.844, 25.834], ["Co", -0.047, 7.603, 25.834], ["Si", 4.293, 3.844, 26.601], ["Si", -2.217, 7.603, 26.601], ["Si", 1.038, 1.965, 26.601], ["Si", 1.038, 5.724, 26.601], ["Si", 4.293, 0.086, 26.601], ["Si", 6.463, 0.086, 28.135], ["Si", -0.047, 3.844, 28.135], ["Si", -0.047, 7.603, 28.135], ["Si", 3.208, 1.965, 28.135], ["Si", 3.208, 5.724, 28.135], ["Co", 4.293, 0.086, 28.902], ["Co", 4.293, 3.844, 28.902], ["Co", -2.217, 7.603, 28.902], ["Co", 1.038, 1.965, 28.902], ["Co", 1.038, 5.724, 28.902], ["Si", 5.378, 1.965, 29.67], ["Si", -1.132, 5.724, 29.67], ["Si", 2.123, 0.086, 29.67], ["Si", 2.123, 3.844, 29.67], ["Si", 2.123, 7.603, 29.67], ["Si", 4.016, 3.81, 17.477], ["Si", -2.169, 7.629, 17.382], ["Si", 1.143, 1.677, 17.46], ["Si", 1.249, 5.953, 17.47], ["Si", 4.306, 0.058, 17.357], ["Co", 3.093, 1.884, 16.499], ["Co", 3.357, 5.726, 16.573], ["Co", -0.024, 0.074, 16.494], ["Co", 1.037, 1.914, 14.972], ["Co", 0.035, 7.542, 16.56], ["Si", 5.248, 1.712, 15.689], ["Si", -1.202, 5.963, 15.643], ["Si", -1.077, 9.318, 15.763], ["Si", 2.371, 3.824, 15.678], ["Si", 2.184, 7.546, 15.726], ["Si", 3.228, 5.667, 14.191], ["Si", 3.221, 9.301, 14.147], ["Si", -0.016, 3.788, 13.95], ["Si", 0.022, 7.571, 14.179], ["Si", 3.329, 1.873, 14.141], ["Co", 2.166, 3.72, 13.48], ["Co", 2.145, 7.483, 13.408], ["Co", 5.488, 1.871, 13.46], ["Co", -1.084, 5.646, 13.472], ["Co", 2.147, 0.051, 13.464], ["Si", 4.322, 3.76, 12.618], ["Si", -2.165, 7.522, 12.629], ["Si", 1.098, 1.871, 12.547], ["Si", 1.092, 5.631, 12.612], ["Si", 4.34, 0.005, 12.632], ["Si", 3.249, 5.738, 18.941], ["Si", 6.443, 0.034, 18.899], ["Si", -0.044, 3.848, 19.273], ["Si", -0.057, 7.613, 18.914], ["Si", 3.223, 1.911, 18.899], ["Co", 1.041, 5.715, 19.67], ["Co", 4.3, 0.078, 19.659], ["Co", 4.299, 3.822, 19.666], ["Co", -2.209, 7.599, 19.676], ["Co", 1.024, 1.969, 19.634], ["Si", 2.124, 7.601, 20.478], ["Si", 5.365, 1.916, 20.494], ["Si", -1.143, 5.755, 20.501], ["Si", 2.125, 0.084, 20.47], ["Si", 2.161, 3.832, 20.497], ["Si", 4.294, 3.838, 22.016], ["Si", -2.219, 7.605, 22.003], ["Si", 1.039, 1.951, 21.992], ["Si", 1.043, 5.728, 22.01], ["Si", 4.29, 0.071, 21.994], ["Co", 2.118, 3.836, 22.764], ["Co", 2.126, 7.6, 22.763], ["Co", 5.377, 1.953, 22.762], ["Co", -1.133, 5.722, 22.768], ["Co", 2.124, 0.085, 22.756], ["Si", 3.206, 5.719, 23.53], ["Si", 6.463, 0.08, 23.529], ["Si", -0.049, 3.836, 23.526], ["Si", -0.049, 7.602, 23.53], ["Si", 3.208, 1.958, 23.529], ["F", -1.019, 3.267, 16.674], ["F", 0.897, 4.422, 16.638]]}, "run_times": ["r²SCAN relaxation of a bulk crystal, in our DFT code (3 atoms): 5 s on 16 vCPUs (AMD EPYC).", "r²SCAN relaxation of the bulk crystals on their common plane lattice, in our DFT code (3 atoms): 7 s on 16 vCPUs (AMD EPYC).", "search for the stack's forms with the learned potentials PET-MAD-XS and PET-MAD, 4 runs (122 atoms): 1,414 to 2,103 s each on 16 vCPUs (AMD EPYC, Intel Xeon).", "r²SCAN relaxation of the stack, in our DFT code, 12 runs (119 to 122 atoms): 223 to 1,552 s each on 16 vCPUs (AMD EPYC, AMD EPYC 9755, AMD EPYC 9R45, Intel Xeon, Intel Xeon 6975P-C).", "r²SCAN single point of a strained bulk crystal, in our DFT code (3 atoms): 33 s on 16 vCPUs (Intel Xeon).", "r²SCAN single point, in our DFT code, 2 runs (122 atoms): 59 to 62 s each on one H100.", "search for the weakest cut with the learned potentials PET-MAD-XS and PET-MAD, 2 runs (122 atoms): 172 to 252 s each on 16 vCPUs (Intel Xeon).", "r²SCAN relaxation of one of the parted halves, in our DFT code, 12 runs (46 to 76 atoms): 85 to 628 s each on 16 vCPUs (AMD EPYC, AMD EPYC 9755, Intel Xeon, Intel Xeon 6975P-C, Intel Xeon Platinum 8488C).", "r²SCAN single point, in our DFT code, 2 runs (60 to 62 atoms): 936 to 1,266 s each on 16 vCPUs (AMD EPYC 9755, Intel Xeon).", "PBEsol relaxation of a bulk crystal, in our DFT code (3 atoms): 5 s on 16 vCPUs (AMD EPYC).", "PBEsol single point, in our DFT code, 2 runs (60 to 62 atoms): 693 to 807 s each on 16 vCPUs (Intel Xeon).", "RPBE relaxation of a bulk crystal, in our DFT code (3 atoms): 14 s on 16 vCPUs (Intel Xeon).", "RPBE single point, in our DFT code, 2 runs (60 to 62 atoms): 535 to 622 s each on 16 vCPUs (Intel Xeon).", "PBEsol single point, in our DFT code (122 atoms): 35 s on one H100.", "RPBE single point, in our DFT code (122 atoms): 42 s on one H100.", "r²SCAN transmission in our DFT code, 2 runs (212 atoms): 74 to 79 s each on one H100.", "PBEsol transmission in our DFT code (212 atoms): 70 s on one H100.", "LAK transmission in our DFT code (212 atoms): 96 s on one H100."]}